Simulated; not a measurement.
{"formula": "C8H7KO2S", "space_group": "P2_1/c", "property": "spin–orbit splittings at the band edges", "method": {"name": "r²SCAN with spin–orbit coupling", "program": "dft", "known_error": "In our tests on 11 semiconductors with no atom heavier than tellurium, r²SCAN's split-off energies were typically 5% under the measured ones (in Carrier and Wei, arXiv:cond-mat/0403409), while its gaps are usually too narrow, and its spin splittings have had only one test against measurement (Sakano et al., arXiv:1205.3005)."}, "notes": ["The bands, and so the gap, were made self-consistent with spin–orbit coupling, with no atom moved.", "The crystal has an inversion, which with time reversal keeps every level twofold, so no band's spins are split.", "Coordinates of k are in the reciprocal axes of the conventional cell.", "The remaining notes are on the crystal's structure and ground state.", "The gap in r²SCAN+rVV10 is typically 20 to 30% too narrow, by our tests."], "structure": {"cell": {"a": 14.976, "b": 6.944, "c": 8.187, "beta": 99.66}, "sites": [["K", "4e", 0.0609, 0.1117, 0.3023], ["H", "4e", 0.2411, 0.1126, 0.1519], ["H", "4e", 0.2604, 0.6414, 0.42], ["H", "4e", 0.3334, 0.5395, 0.7331], ["H", "4e", 0.3361, 0.2119, 0.2863], ["H", "4e", 0.4288, 0.6117, 0.4808], ["H", "4e", 0.4285, 0.0721, 0.4807], ["H", "4e", 0.5116, 0.504, 0.2582], ["C", "4e", 0.1495, 0.5791, 0.1306], ["C", "4e", 0.2508, 0.5606, 0.1667], ["C", "4e", 0.2933, 0.0852, 0.2587], ["C", "4e", 0.2983, 0.5967, 0.3246], ["C", "4e", 0.2979, 0.0017, 0.5421], ["C", "4e", 0.3923, 0.5782, 0.3583], ["C", "4e", 0.3918, 0.0221, 0.5756], ["C", "4e", 0.4385, 0.5195, 0.2335], ["O", "4e", 0.1034, 0.0613, 0.6615], ["O", "4e", 0.2465, 0.0426, 0.3929], ["S", "4e", 0.1057, 0.7093, 0.5422]], "relaxed_in": "r²SCAN+rVV10", "starting_structure": "a measured one from the Crystallography Open Database"}, "values": {"r²SCAN_gap_without_the_coupling_eV": 3.42, "r²SCAN_gap_with_the_coupling_eV": 3.42, "valence_top_at": "Γ", "conduction_bottom_at": "near k = (0.33, 0, −0.33)", "valence_spin_splitting_meV": 0, "valence_spin_splitting_coefficient_α_eV_Å": 0, "conduction_spin_splitting_meV": 0, "conduction_spin_splitting_coefficient_α_eV_Å": 0}, "ground_state": {"method": "r²SCAN+rVV10", "program": "dft", "energy_above_hull_meV_per_atom": 198, "magnetic_order": "none"}, "notes_on_the_results": {"notes": ["Without the coupling, neither edge is a threefold level that lies clear of the other bands, so no split-off energy is given.", "The remaining notes are on the crystal's structure and ground state.", "Its volume ends 6% smaller than in the measured structure from which it began. The calculation leaves out thermal and zero-point expansion."]}, "run_times": {"this_property": ["r²SCAN single point, 2 runs (76 atoms): 9 s (12 k-points) and 20 s (48 k-points) on 16 vCPUs (AMD EPYC).", "r²SCAN single point with band energies, 3 runs (76 atoms, 12 k-points): from 14 s (bands at 11 k-points) to 27 s (bands at 44 k-points) on 16 vCPUs, summing to 60 s.", "r²SCAN+SOC single point with band energies (76 atoms, 12 k-points, with a search for the band edges over many further k-points): 27 s on 16 vCPUs (AMD EPYC).", "Together these used 31 vCPU-minutes."]}}